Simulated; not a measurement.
{"formula": "TlCrCl3", "space_group": "Pnma", "property": "relaxed structure and formation energy", "method": {"name": "r²SCAN+U+rVV10 (U = 1 eV on Cr)", "program": "our DFT code", "known_error": "On oxides and halides with a U in our tests, it missed measured formation enthalpies by 0.03 eV per atom and volumes by 2% on average. Its competing phases and elements may have used any of our builds. Put on one zero, their energies agreed within 0.13 meV per atom in nine of ten, but about one magnetic run in fifty ended in another state."}, "notes": ["A learned potential took the relaxation's first steps, and DFT finished it. No distortion of lower symmetry was looked for, except any that an order of spins or orbitals brings, so the crystal may be unstable against one.", "The values with spin–orbit coupling rest on a further run, with no atom moved and the spins started along c. All the others leave it out. In our tests on six compounds, our DFT code and VASP differed by 0.01 eV per atom on average in the coupling's effect on the formation energy.", "The hull is built from a list of measured and predicted phases of these elements, in the same method. Most of those were relaxed by a learned potential and then loosely by DFT, which in a few left the potential's cell as it was.", "The energies of the metals with a U, and of O₂, F₂ and Cl₂, each have a shift that is fitted to measured formation enthalpies.", "A label such as Cl1 counts that element's sites, in the structure's order.", "The formation energy is relative to hcp Tl, Cr's fitted energy and Cl₂'s fitted energy.", "In our tests on five chlorides and bromides, the gap in r²SCAN with a U was up to 1.5 eV too narrow.", "r²SCAN+U+rVV10 can choose the wrong magnetic order, or give one to a crystal that really has none."], "caution": "Some of these results are doubtful; see the notes after them.", "values": {"formation_energy_eV_per_atom": -1.292, "energy_above_hull_meV_per_atom": 12, "band_gap_eV": 1.17, "gap_is_direct": false, "least_direct_gap_eV": 1.18, "density_g_per_cm3": 4.95, "volume_Å3_per_atom": 24.33, "magnetic_order": "antiferromagnetic", "kind_of_order_is_decided_in_this_method": true, "net_moment_μB_per_formula_unit": 0.0, "formation_energy_with_spin_orbit_eV_per_atom": -1.255, "band_gap_with_spin_orbit_eV": 1.15, "dimensions_of_bonding": 3, "is_polar": false, "nearest_neighbours_Å": {"Cr–Cl": 2.36, "Tl–Cl": 3.22}, "neighbours": {"Tl": "9 Cl at 3.22 to 3.71 Å", "Cr": "6 Cl at 2.36 to 2.66 Å [CrCl₆ octahedron, uneven bonds, angles 83 to 100°]", "Cl1": "1 Cr at 2.36 Å and 4 Tl (2 at 3.22 and 2 at 3.25 Å)", "Cl2": "2 Cr at 2.55 Å (100° apart) and 3 Tl (1 at 3.23 and 2 at 3.24 Å)", "Cl3": "3 Cr (1 at 2.41 and 2 at 2.66 Å) and 2 Tl at 3.38 and 3.71 Å"}, "shortest_distances_of_other_pairs_Å": {"Cr–Cr": 3.69, "Tl–Tl": 3.9, "Tl–Cr": 4.0}, "lowest_mixture_of_other_formulas": [{"formula": "Tl4CrCl6", "space_group": "Cccm", "share_of_atoms": 0.55, "formation_energy_eV_per_atom": -1.22, "structure_is_by_analogy": true}, {"formula": "CrCl2", "space_group": "Cmc2_1", "share_of_atoms": 0.45, "formation_energy_eV_per_atom": -1.348, "structure_is_by_analogy": true}], "energy_above_that_mixture_meV_per_atom": -15}, "structure": {"cell": {"a": 8.75, "b": 3.901, "c": 14.256}, "sites": [["Tl", "4c", 0.0604, 0.25, 0.1708], ["Cr", "4c", 0.3413, 0.25, 0.9494], ["Cl", "4c", 0.2282, 0.25, 0.7994], ["Cl", "4c", 0.3247, 0.25, 0.5035], ["Cl", "4c", 0.468, 0.25, 0.0991]], "relaxed_in": "r²SCAN+U+rVV10 (U = 1 eV on Cr)", "before_relaxation": {"source": "a guess, made by putting other elements into another crystal's structure, and relaxing or resizing it with learned potentials", "space_group": "Pnma", "cell": {"a": 8.997, "b": 3.94, "c": 14.269}, "sites": [["Tl", "4c", 0.0527, 0.25, 0.1727], ["Cr", "4c", 0.3397, 0.25, 0.9533], ["Cl", "4c", 0.2329, 0.25, 0.8018], ["Cl", "4c", 0.3206, 0.25, 0.5071], ["Cl", "4c", 0.4735, 0.25, 0.0982]]}}, "notes_on_the_results": {"notes": ["Through its 9 Cl, Tl shares faces with 4 Tl and 1 Cr, edges with 2 Tl and 4 Cr, and corners with 4 Tl and 5 Cr. Through its 6 Cl, Cr shares a face with 1 Tl, edges with 4 Tl and 4 Cr, and corners with 5 Tl.", "The crystal lies 12 meV per atom above another structure of this formula, one from our own calculations in space group P2_1/c. That structure has a formation energy of −1.304 eV per atom and 24.7 Å³ per atom, and is listed with 20 atoms in its primitive cell. On its own mesh of k-points, that structure's gap is 1.7 eV in r²SCAN+U+rVV10 (a full calculation may find another magnetic order, and a gap that differs by about 1 eV).", "The CrCl₂ in the mixture lies 2 meV per atom below a measured form, which is in space group Pnnm (COD 2310476).", "The relaxed crystal is itself among the listed phases, one built by analogy with a form of TlMnCl₃.", "Occupations of the d shells' natural orbitals, out of 1 for each spin, with U = 1 eV on Cr: Cr, majority 0.99 × 3, 0.98, 0.26 and minority 0.16, 0.09, 0.05, 0.04, 0.03.", "The electrons with a U may settle in several states, and this is the lowest that a search found in this cell.", "The band gap is indirect, from the zone-boundary point k = (0.5, 0, 0.5) to the zone-boundary point k = (0, 0, 0.5). The least direct gap lies at the zone-boundary point k = (0, 0, 0.5). Here k is in the reciprocal axes of the conventional cell."]}, "run_times": {"relaxation_and_ground_state": ["The learned potential PET-OMat, first guess at the structure, which DFT may not use (20 atoms): 12 s on 4 vCPUs (AMD EPYC).", "Our DFT code, r²SCAN+U+rVV10 single point, 8 runs (20 atoms, spin-polarised): from 30 s (12 k-points, light settings) to 47 s (20 k-points, light settings) on 4 vCPUs (Intel Xeon), summing to 4.9 min.", "Our DFT code, r²SCAN+U+rVV10 single point, 7 runs (spin-polarised, light settings): from 10 s to 33 s (both of those: 40 atoms, 12 k-points) on 16 vCPUs, summing to 2.2 min.", "Our DFT code, r²SCAN+U+rVV10 search for the lowest filling of the orbitals, 2 runs (20 atoms, 6 k-points, spin-polarised, light settings): 54 s to 1.9 min each on 4 vCPUs (Intel Xeon).", "Our DFT code, r²SCAN+U+rVV10 relaxation, 4 runs (20 atoms, spin-polarised): from 15 s (20 k-points, 8 steps) to 75 s (84 k-points, 5 steps) on 16 vCPUs, summing to 2.8 min.", "Our DFT code, r²SCAN+U+rVV10 single point with band energies, 3 runs (20 atoms, spin-polarised): from 14 s (16 k-points, bands at 13 k-points) to 74 s (84 k-points, bands at 93 k-points) on 16 vCPUs (Intel Xeon), summing to 2.3 min.", "Our DFT code, r²SCAN+U+rVV10+SOC single point with band energies (20 atoms, 16 k-points, bands at 13 k-points): 56 s on 16 vCPUs (Intel Xeon).", "Together these used 2.7 vCPU-hours."]}}